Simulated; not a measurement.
{"formula": "AmTiSbO6", "space_group": "P312", "property": "band gap", "method": {"name": "HSE06, without phonons or spin–orbit coupling", "program": "our DFT code", "known_error": "We have no test on such magnets, and in our tests on four magnetic dioxides of actinides HSE06 missed the measured gap by 0.3 eV on average."}, "notes": ["The least direct gap is taken within one spin.", "With americium this gap may depend on the code: in our one test, of its diiodide, VASP's was 0.4 eV narrower than our DFT code's.", "HSE06 with spin–orbit coupling isn't set up here for magnets.", "Spin–orbit coupling, which is left out, splits a partly filled f shell, and may change this gap markedly.", "The remaining notes are on the crystal's structure and ground state.", "Nearly all the compounds of Am from which the hull is built are copies of like elements' compounds, so a missing competing phase is likelier than usual.", "A partly filled 5f shell has several states in r²SCAN, and a calculation can end in one that is up to 0.1 eV per atom above the lowest, with another gap and another ranking of the magnetic orders. In our tests against measurement, r²SCAN bound trivalent americium too weakly, by about 0.8 eV for each Am atom, and tetravalent by 0.4. So it can make americium divalent where it really isn't.", "The ground state's moments on americium are the spins alone, without the orbital moments that spin–orbit coupling brings. In trivalent americium, the usual kind, the orbital moment cancels the spin, so americium may really have no moment.", "r²SCAN puts the filled 5f levels of americium too high and the empty ones too low, so the real gap may be much wider than r²SCAN's, as it was by 1.5 to 2 eV in our tests of three dioxides.", "The ground state's two gaps alone don't show whether spin–orbit coupling has inverted the bands.", "r²SCAN can choose the wrong magnetic order, or give one to a crystal that really has none."], "caution": "The crystal's structure or ground state is in some doubt; see the notes after the results.", "values": {"band_gap_eV": 3.09, "gap_type": "indirect", "valence_top_at": "L", "conduction_bottom_at": "M", "least_direct_gap_eV": 3.17, "least_direct_gap_at": "Γ", "band_gap_with_spin_orbit_eV": null}, "structure": {"cell": {"a": 5.206, "c": 5.043}, "sites": [["Am", "1a", 0, 0, 0], ["Ti", "1d", "1/3", "2/3", 0.5], ["Sb", "1f", "2/3", "1/3", 0.5], ["O", "6l", 0.0019, 0.3695, 0.2846]], "relaxed_in": "r²SCAN", "starting_structure": "a calculated one, made by putting other elements into a structure from the Materials Project or the Crystallography Open Database, with its cell estimated from like compounds, by learned potentials and a fit to DFT's volumes"}, "ground_state": {"method": "r²SCAN", "program": "our DFT code", "energy_above_hull_meV_per_atom": 21, "band_gap_eV": 0.53, "band_gap_with_spin_orbit_eV": 0.29, "magnetic_order": "ferromagnetic", "kind_of_order_is_decided_in_this_method": false}, "notes_on_the_results": {"notes": ["Both edges belong to the majority spin.", "The remaining notes are on the crystal's structure and ground state.", "The magnetic order is undecided, since the lowest states are too close to rank with confidence.", "A distortion to a lower symmetry strains the crystal by up to 1.3% and shifts atoms by up to 0.03 Å, which is averaged out in the structure that is given."]}, "run_times": {"this_property": ["Our DFT code, HSE06 single point with band energies, 2 runs (9 atoms, 4×4×4 k-mesh, bands at 2 k-points, spin-polarised): 1.7 to 3.3 min each on 16 vCPUs.", "Our DFT code, PBEsol+U single point, 2 runs (9 atoms, 3×3×3 k-mesh, spin-polarised): 8 to 13 s each on 4 vCPUs (AMD EPYC).", "Our DFT code, PBEsol+U search for the lowest filling of the orbitals (9 atoms, 3×3×3 k-mesh, spin-polarised, light settings): 28 s on 4 vCPUs (AMD EPYC).", "Together these used 82 vCPU-minutes."]}}